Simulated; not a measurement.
{"formula": "CuTe", "space_group": "Pmmn", "property": "surface energy and work function", "of": {"face": "(0 0 1)", "termination": "Te, with Cu at 1.66 Å beneath it as cut"}, "method": {"name": "r²SCAN+rVV10 on a slab", "program": "dft", "known_error": "In our r²SCAN tests, work functions were 0.2 eV too low on average and up to 0.7 (37 faces of 16 crystals), and five elements' mean surface energies within 21% of measurement; compounds' are untested."}, "notes": ["The surface stress is rough: in our test on one face of a metal, it went from 0.8 to 1.9 N/m with the mesh and the thickness.", "Layers, chains or molecules can stay where the learned potential left them, with forces under the limit, so the outer atoms' moves are unsure.", "The cut breaks no bond between nearest neighbours.", "The slab is bare and stoichiometric. A learned potential (PET-OMat) chose its cut and starting positions, from which r²SCAN+rVV10 relaxed it. A reconstruction may have been missed, and no other thickness was tried.", "The values leave out spin–orbit coupling."], "values": {"surface_energy_J_per_m2": 0.18, "cleavage_energy_meV_per_A2": 22.6, "work_function_eV": 4.66, "tensile_surface_stress_averaged_over_directions_N_per_m": 0.1, "outer_atoms_move_out_from_slab_middle_A": {"Te": 0.01}}, "structure": {"origin_choice": 2, "cell": {"a": 3.239, "b": 3.97, "c": 7.064}, "sites": [["Cu", "2a", 0.25, 0.25, 0.0349], ["Te", "2b", 0.25, 0.75, 0.2694]], "relaxed_in": "r²SCAN+rVV10", "starting_structure": "a measured one from the Crystallography Open Database", "slab": {"atoms": 8, "thickness_A": 14.1, "surface_cell": {"a": 3.24, "b": 3.97, "gamma": 90.0}}}, "ground_state": {"method": "r²SCAN+rVV10", "program": "dft", "energy_above_hull_meV_per_atom": 0, "magnetic_order": "none"}, "run_times": {"this_property": ["The learned potential PET-OMat, first guess at the structure, which DFT may not use (4 atoms): 8 s on 4 vCPUs (AMD EPYC).", "The learned potential PET-OMat, screening and relaxations of candidate slabs (at most 112 atoms, 12 faces): 1.7 min on 16 vCPUs (AMD EPYC).", "r²SCAN+rVV10 relaxation in a fixed cell (8 atoms, 120 k-points, cell with vacuum, 3 steps): 16 s on 4 vCPUs (Intel Xeon 6975P-C).", "r²SCAN+rVV10 single point, 2 runs: 23 s (8 atoms, 238 k-points, cell with vacuum) and 53 s (4 atoms, 2,380 k-points) on 4 vCPUs (AMD EPYC).", "Together these used 34 vCPU-minutes."]}}